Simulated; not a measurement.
{"material": "KNbO₃/AgNbO₃ on GdScO₃(001)", "family": "junctions of perovskite oxides", "design": {"substrate": "GdScO3", "face": "001", "first": "KNbO3", "second": "AgNbO3"}, "junction": "KNbO₃/AgNbO₃ on GdScO₃(001)", "structure": "perovskite", "substrate": "GdScO₃", "face": "(001)", "method": {"program": "dft", "version": "0.2.0 for most permittivities and relaxations of superlattices", "settings": "PAW at 520 eV. Each layer is relaxed in r²SCAN as a strained bulk crystal. Its band edges are those of a dielectric-dependent hybrid, which is PBE0 with its share of exact exchange set once to the inverse of the layer's electronic permittivity in r²SCAN. r²SCAN adds the shifts from a finer k-mesh and from spin–orbit coupling. The potentials at the atoms of an r²SCAN superlattice line up the two layers, whose middles are held while the interfaces relax, and the barriers are the mean of its two interfaces'."}, "check_against_measurements": {"summary": "The barrier for holes was compared with five measured junctions (Schafranek et al., 2011; Treske et al., 2015; Baniecki et al., 2017; Kim et al., 2019; Hoffmann et al., 2026), which are too few for a verdict. Two of the five are photoemission values that their authors think 0.3 and 0.4 eV too small, and two more junctions were left out since laboratories disagree. Its mean error was 0.58 eV in a value, more than the measured values' mean size of 0.34 eV, and 0.43 eV in a change between two junctions, which beats predicting no change (0.73 eV) only through one of the five. Two barriers calculated as 1.1 eV were measured as 0.16 and 0.30 eV, and one calculated as −0.54 eV as 0.15 eV. HSE06, which hadn't been chosen beforehand, did better on the same five, with 0.37 eV in a value and 0.16 eV in a change. The barrier for electrons did worse than predicting no change, with a mean error of 1.2 eV on six junctions, whose values were derived from valence offsets and gaps, or from tunnelling fits that their authors call underestimates (Kim et al., 2017 and 2019; Cho et al., 2021). Alloys and the gaps are unchecked.", "properties": {"barrier for holes": {"bar": "missed, with too few cases, an error in a change of 0.43 eV, against a bar of 0.35 and 0.73 for predicting no change, and an error in a value of 0.58 eV, against a bar of 0.17", "least_change_taken_as_resolved": "0.75 eV"}}, "failed": {"barrier for electrons": "an error in a change of 0.83 eV, against a bar of 0.13 and 0.27 for predicting no change"}}, "warnings": "An alloy is one small ordered cell, the interfaces are undoped, and the atoms don't vibrate. Whether a layer could be grown, or would relax its strain, separate or take another structure, is untested. Each bulk layer keeps a centre of inversion, so a ferroelectric is calculated unpolarised. The superlattice's free planes can polarise. In five junctions with a titanate, barring their moves in the plane changed the r²SCAN line-up by up to 0.05 eV. Relaxed in the DFT code's r²SCAN, eleven alloys' lattice constants lay from 0.1% below to 0.8% above the interpolated ones, so an alloy's strains can be out by that much. Two B cations in equal amounts are in rock-salt order, whose gap may be far from a random alloy's. The layers share an AO plane at one interface and a BO₂ plane at the other, and the barriers are the mean of the two. Those planes leave no charge even where the cations' valences differ, so any electron gas is left out.", "definitions": "The barrier for electrons is the second layer's conduction edge less the first's, and that for holes is the first's valence edge less the second's. Of the four methods, the last is the result, and the only one that the check against measurements speaks of. The substrate only sets the lattice in the plane. Strain is positive under tension, against a lattice that in an alloy is interpolated linearly between calculated ones.", "barriers_from_the_first_layer_into_the_second_eV": {"r²SCAN": {"electrons": 0.077, "holes": -0.475}, "HSE06": {"electrons": 0.094, "holes": -0.363}, "dielectric-dependent hybrid": {"electrons": 0.014, "holes": -0.61}, "that hybrid with spin–orbit coupling": {"electrons": 0.053, "holes": -0.717}}, "calculated_alignment": "between straddling and staggered, as one barrier is under 0.1 eV", "layers": [{"material": "KNbO₃", "is_an_ordered_model_of_an_alloy": false, "strains_along_the_cell_vectors_in_the_plane_percent": [-0.9, -0.9], "principal_strains_in_the_plane_percent": [-0.9, -0.9], "strain_along_the_growth_percent": 0.35, "mean_bonds_A": {"Nb–O": 1.988}, "mean_B_O_B_angles_degrees": {"in the plane": 179.9, "across the plane": 179.9}, "electronic_permittivity_r2scan": 5.69, "share_of_exact_exchange": 0.176, "orbitals_of_the_edges_r2scan": {"valence": {"O 2p": 1.0}, "conduction": {"Nb 4d": 1.0}}, "gap_eV": {"r²SCAN": 1.971, "HSE06": 2.857, "dielectric-dependent hybrid": 2.977, "that hybrid with spin–orbit coupling": 2.932}, "structure_before_relaxing_A": {"symbols": ["O", "O", "O", "O", "O", "O", "O", "O", "O", "O", "O", "O", "Nb", "Nb", "Nb", "Nb", "K", "K", "K", "K"], "cell": [[5.601, 0.0, 0.0], [0.0, 5.601, 0.0], [0.0, 0.0, 8.035584]], "positions": [[1.260225, 1.540275, -0.200918], [4.060725, 1.260225, 0.200918], [1.540275, 4.340775, -0.200918], [4.340775, 4.060725, 0.200918], [0.28001, 0.0, 2.008896], [2.52049, 2.8005, 2.008896], [1.260225, 1.540275, 4.21871], [4.060725, 1.260225, 3.816874], [1.540275, 4.340775, 4.21871], [4.340775, 4.060725, 3.816874], [-0.28001, 0.0, 6.026688], [3.08051, 2.8005, 6.026688], [0.0, 0.0, 0.0], [2.8005, 2.8005, 0.0], [0.0, 0.0, 4.017792], [2.8005, 2.8005, 4.017792], [2.8005, 0.0, 2.008896], [0.0, 2.8005, 2.008896], [2.8005, 0.0, 6.026688], [0.0, 2.8005, 6.026688]]}, "structure_after_relaxing_A": {"symbols": ["O", "O", "O", "O", "O", "O", "O", "O", "O", "O", "O", "O", "Nb", "Nb", "Nb", "Nb", "K", "K", "K", "K"], "cell": [[5.601, 0.0, 0.0], [0.0, 5.601, 0.0], [0.0, 0.0, 8.019698]], "positions": [[1.399585, 1.400906, 8.018855], [4.200085, 1.399594, 0.000842], [1.400915, 4.201406, 8.018855], [4.201415, 4.200094, 0.000842], [0.000996, 0.000121, 2.004924], [2.799504, 2.800621, 2.004924], [1.399585, 1.400906, 4.010691], [4.200085, 1.399594, 4.009006], [1.400915, 4.201406, 4.010691], [4.201415, 4.200094, 4.009006], [5.600004, -0.000121, 6.014773], [2.801496, 2.800379, 6.014773], [0.0, 0.0, 0.0], [2.8005, 2.8005, 0.0], [0.0, 0.0, 4.009849], [2.8005, 2.8005, 4.009849], [2.80046, -1.7e-05, 2.004924], [4e-05, 2.800483, 2.004924], [2.80054, 1.7e-05, 6.014773], [-4e-05, 2.800517, 6.014773]]}}, {"material": "AgNbO₃", "is_an_ordered_model_of_an_alloy": false, "strains_along_the_cell_vectors_in_the_plane_percent": [0.83, 0.83], "principal_strains_in_the_plane_percent": [0.83, 0.83], "strain_along_the_growth_percent": -0.5, "mean_bonds_A": {"Nb–O": 1.998}, "mean_B_O_B_angles_degrees": {"in the plane": 162.3, "across the plane": 159.2}, "electronic_permittivity_r2scan": 7.08, "share_of_exact_exchange": 0.141, "orbitals_of_the_edges_r2scan": {"valence": {"O 2p": 0.445, "Ag 4d": 0.551}, "conduction": {"Nb 4d": 0.999}}, "gap_eV": {"r²SCAN": 1.574, "HSE06": 2.587, "dielectric-dependent hybrid": 2.381, "that hybrid with spin–orbit coupling": 2.268}, "structure_before_relaxing_A": {"symbols": ["O", "O", "O", "O", "O", "O", "O", "O", "O", "O", "O", "O", "Nb", "Nb", "Nb", "Nb", "Ag", "Ag", "Ag", "Ag"], "cell": [[5.601, 0.0, 0.0], [0.0, 5.601, 0.0], [0.0, 0.0, 7.817224]], "positions": [[1.260225, 1.540275, -0.19543], [4.060725, 1.260225, 0.19543], [1.540275, 4.340775, -0.19543], [4.340775, 4.060725, 0.19543], [0.280052, 0.0, 1.954306], [2.520448, 2.8005, 1.954306], [1.540275, 1.260225, 4.104042], [4.340775, 1.540275, 3.713183], [1.260225, 4.060725, 4.104042], [4.060725, 4.340775, 3.713183], [-0.280052, 0.0, 5.862918], [3.080552, 2.8005, 5.862918], [0.0, 0.0, 0.0], [2.8005, 2.8005, 0.0], [0.0, 0.0, 3.908612], [2.8005, 2.8005, 3.908612], [2.8005, 0.0, 1.954306], [0.0, 2.8005, 1.954306], [2.8005, 0.0, 5.862918], [0.0, 2.8005, 5.862918]]}, "structure_after_relaxing_A": {"symbols": ["O", "O", "O", "O", "O", "O", "O", "O", "O", "O", "O", "O", "Nb", "Nb", "Nb", "Nb", "Ag", "Ag", "Ag", "Ag"], "cell": [[5.601, 0.0, 0.0], [0.0, 5.601, 0.0], [0.0, 0.13183, 7.816715]], "positions": [[1.270894, 1.658615, 7.567865], [4.071394, 1.273714, 0.24885], [1.529606, 4.459115, 7.567865], [4.330106, 4.074214, 0.24885], [0.358143, 0.032957, 1.954179], [2.442357, 2.833457, 1.954179], [1.529606, 1.339629, 4.157207], [4.330106, 1.5927, 3.659507], [1.270894, 4.140129, 4.157207], [4.071394, 4.3932, 3.659507], [5.242857, 0.098872, 5.862536], [3.158643, 2.899372, 5.862536], [0.0, 0.0, -0.0], [2.8005, 2.8005, 0.0], [0.0, 0.065915, 3.908357], [2.8005, 2.866415, 3.908357], [2.80494, 0.032957, 1.954179], [-0.00444, 2.833457, 1.954179], [2.79606, 0.098872, 5.862536], [0.00444, 2.899372, 5.862536]]}}], "superlattice": {"thicknesses_A": {"AgNbO₃": 21.5, "KNbO₃": 26.1}, "atoms_held": [1, 3, 6, 8, 11, 14, 17, 20, 23, 26, 29, 31, 34, 36, 39, 42, 45, 48, 51, 53, 56, 59, 63, 66, 70, 73, 76, 79, 82, 85, 89, 92, 95, 98, 102, 105, 108, 111, 115, 118], "structure_before_relaxing_A": {"symbols": ["O", "O", "O", "O", "O", "O", "O", "O", "O", "O", "O", "O", "O", "O", "O", "O", "O", "O", "O", "O", "O", "O", "O", "O", "O", "O", "O", "O", "O", "O", "O", "O", "O", "Nb", "Nb", "Nb", "Nb", "Nb", "Nb", "Nb", "Nb", "Nb", "Nb", "Nb", "Ag", "Ag", "Ag", "Ag", "Ag", "Ag", "Ag", "Ag", "Ag", "Ag", "Ag", "O", "O", "O", "O", "O", "O", "O", "O", "O", "O", "O", "O", "O", "O", "O", "O", "O", "O", "O", "O", "O", "O", "O", "O", "O", "O", "O", "O", "O", "O", "O", "O", "O", "O", "O", "O", "O", "O", "O", "Nb", "Nb", "Nb", "Nb", "Nb", "Nb", "Nb", "Nb", "Nb", "Nb", "Nb", "Nb", "Nb", "K", "K", "K", "K", "K", "K", "K", "K", "K", "K", "K", "K", "K"], "cell": [[5.601, 0.0, 0.0], [0.0, 5.601, 0.0], [0.0, 0.362533, 47.559985]], "positions": [[1.270894, 1.889318, 47.311135], [1.270894, 1.658615, 7.567865], [1.270894, 1.790445, 15.38458], [4.071394, 1.405544, 8.065565], [4.071394, 1.537374, 15.88228], [1.529606, 4.689818, 47.311135], [1.529606, 4.459115, 7.567865], [1.529606, 4.590945, 15.38458], [4.330106, 4.206044, 8.065565], [4.330106, 4.337874, 15.88228], [0.358143, 0.032957, 1.954179], [0.358143, 0.164787, 9.770894], [0.358143, 0.296617, 17.587609], [2.442357, 2.833457, 1.954179], [2.442357, 2.965287, 9.770894], [2.442357, 3.097117, 17.587609], [1.529606, 1.339629, 4.157207], [1.529606, 1.471459, 11.973922], [1.529606, 1.603289, 19.790637], [4.330106, 1.5927, 3.659507], [4.330106, 1.72453, 11.476222], [4.330106, 1.85636, 19.292937], [1.270894, 4.140129, 4.157207], [1.270894, 4.271959, 11.973922], [1.270894, 4.403789, 19.790637], [4.071394, 4.3932, 3.659507], [4.071394, 4.52503, 11.476222], [4.071394, 4.65686, 19.292937], [5.242857, 0.098872, 5.862536], [5.242857, 0.230702, 13.679251], [3.158643, 2.899372, 5.862536], [3.158643, 3.031202, 13.679251], [3.158643, 3.163032, 21.495966], [0.0, 0.0, 0.0], [0.0, 0.13183, 7.816715], [0.0, 0.26366, 15.63343], [2.8005, 2.93233, 7.816715], [2.8005, 3.06416, 15.63343], [0.0, 0.065915, 3.908357], [0.0, 0.197745, 11.725072], [0.0, 0.329575, 19.541787], [2.8005, 2.866415, 3.908357], [2.8005, 2.998245, 11.725072], [2.8005, 3.130075, 19.541787], [2.80494, 0.032957, 1.954179], [2.80494, 0.164787, 9.770894], [2.80494, 0.296617, 17.587609], [5.59656, 2.833457, 1.954179], [5.59656, 2.965287, 9.770894], [5.59656, 3.097117, 17.587609], [2.79606, 0.098872, 5.862536], [2.79606, 0.230702, 13.679251], [0.00444, 2.899372, 5.862536], [0.00444, 3.031202, 13.679251], [0.00444, 3.163032, 21.495966], [1.399585, 1.763439, 23.500048], [1.399585, 1.763439, 31.519746], [1.399585, 1.763439, 39.539444], [4.200085, 1.762126, 23.501733], [4.200085, 1.762126, 31.521431], [4.200085, 1.762127, 39.541129], [4.200085, 1.399594, 0.000842], [1.400915, 4.563939, 23.500048], [1.400915, 4.563939, 31.519746], [1.400915, 4.563939, 39.539444], [4.201415, 4.562626, 23.501733], [4.201415, 4.562626, 31.521431], [4.201415, 4.562626, 39.541129], [4.201415, 4.200094, 0.000842], [0.000996, 0.362653, 25.505815], [0.000996, 0.362653, 33.525513], [0.000996, 0.362653, 41.545211], [2.799504, 3.163154, 25.505815], [2.799504, 3.163154, 33.525513], [2.799504, 3.163154, 41.545211], [1.399585, 1.763439, 27.511582], [1.399585, 1.763439, 35.53128], [1.399585, 1.763439, 43.550978], [4.200085, 1.762126, 27.509897], [4.200085, 1.762127, 35.529595], [4.200085, 1.762126, 43.549293], [1.400915, 4.563939, 27.511582], [1.400915, 4.563939, 35.53128], [1.400915, 4.563939, 43.550978], [4.201415, 4.562626, 27.509897], [4.201415, 4.562626, 35.529595], [4.201415, 4.562626, 43.549293], [5.600004, 0.362411, 21.495966], [5.600004, 0.362411, 29.515664], [5.600004, 0.362411, 37.535362], [5.600004, 0.362411, 45.55506], [2.801496, 3.162911, 29.515664], [2.801496, 3.162911, 37.535362], [2.801496, 3.162912, 45.55506], [-0.0, 0.362532, 23.500891], [-0.0, 0.362532, 31.520589], [-0.0, 0.362532, 39.540287], [2.8005, 3.163032, 23.500891], [2.8005, 3.163032, 31.520589], [2.8005, 3.163032, 39.540287], [2.8005, 2.8005, 0.0], [-0.0, 0.362532, 27.51074], [-0.0, 0.362532, 35.530438], [-0.0, 0.362532, 43.550136], [2.8005, 3.163033, 27.51074], [2.8005, 3.163032, 35.530438], [2.8005, 3.163032, 43.550136], [2.80046, 0.362516, 25.505815], [2.80046, 0.362516, 33.525513], [2.80046, 0.362516, 41.545211], [4e-05, 3.163015, 25.505815], [4e-05, 3.163015, 33.525513], [4e-05, 3.163015, 41.545211], [2.80054, 0.362549, 21.495966], [2.80054, 0.362549, 29.515664], [2.80054, 0.362549, 37.535362], [2.80054, 0.362549, 45.55506], [5.60096, 3.16305, 29.515664], [5.60096, 3.16305, 37.535362], [5.60096, 3.16305, 45.55506]]}, "structure_after_relaxing_A": {"symbols": ["O", "O", "O", "O", "O", "O", "O", "O", "O", "O", "O", "O", "O", "O", "O", "O", "O", "O", "O", "O", "O", "O", "O", "O", "O", "O", "O", "O", "O", "O", "O", "O", "O", "Nb", "Nb", "Nb", "Nb", "Nb", "Nb", "Nb", "Nb", "Nb", "Nb", "Nb", "Ag", "Ag", "Ag", "Ag", "Ag", "Ag", "Ag", "Ag", "Ag", "Ag", "Ag", "O", "O", "O", "O", "O", "O", "O", "O", "O", "O", "O", "O", "O", "O", "O", "O", "O", "O", "O", "O", "O", "O", "O", "O", "O", "O", "O", "O", "O", "O", "O", "O", "O", "O", "O", "O", "O", "O", "O", "Nb", "Nb", "Nb", "Nb", "Nb", "Nb", "Nb", "Nb", "Nb", "Nb", "Nb", "Nb", "Nb", "K", "K", "K", "K", "K", "K", "K", "K", "K", "K", "K", "K", "K"], "cell": [[5.601, 0.0, 0.0], [0.0, 5.601, 0.0], [0.0, 0.362533, 47.559985]], "positions": [[1.469066, 1.712635, 47.444037], [1.270894, 1.658615, 7.567865], [1.195239, 1.866148, 15.41675], [4.071394, 1.405544, 8.065565], [3.969263, 1.436797, 15.873961], [1.331194, 4.513244, 47.443615], [1.529606, 4.459115, 7.567865], [1.607577, 4.666444, 15.383763], [4.330106, 4.206044, 8.065565], [4.441919, 4.228636, 15.844234], [0.237533, -0.004178, 1.967659], [0.358143, 0.164787, 9.770894], [0.271151, 0.319188, 17.579829], [2.562702, 2.796779, 1.967426], [2.442357, 2.965287, 9.770894], [2.53402, 3.216502, 17.56553], [1.61918, 1.270156, 4.126699], [1.529606, 1.471459, 11.973922], [1.587476, 1.569962, 19.598461], [4.450654, 1.729318, 3.701256], [4.330106, 1.72453, 11.476222], [4.375725, 1.93008, 19.40146], [1.18086, 4.070751, 4.126639], [1.270894, 4.271959, 11.973922], [1.191107, 4.34282, 19.755507], [3.950754, 4.529792, 3.701087], [4.071394, 4.52503, 11.476222], [4.008323, 4.749325, 19.410113], [5.260945, 0.092142, 5.863085], [5.242857, 0.230702, 13.679251], [3.140074, 2.892621, 5.863011], [3.158643, 3.031202, 13.679251], [2.948506, 3.128518, 21.512725], [0.009976, -0.107683, -0.000931], [0.0, 0.13183, 7.816715], [0.027056, 0.059987, 15.625731], [2.8005, 2.93233, 7.816715], [2.781236, 2.868067, 15.629374], [0.028572, 0.28964, 3.916189], [0.0, 0.197745, 11.725072], [-0.009769, 0.164322, 19.542253], [2.771121, 3.090264, 3.915102], [2.8005, 2.998245, 11.725072], [2.810291, 2.976009, 19.525329], [2.817904, 0.123583, 1.92579], [2.80494, 0.164787, 9.770894], [2.784276, 0.194734, 17.5786], [5.584624, 2.922542, 1.926382], [5.59656, 2.965287, 9.770894], [5.615362, 2.976168, 17.590243], [2.820643, 0.153323, 5.898566], [2.79606, 0.230702, 13.679251], [-0.020901, 2.953408, 5.898477], [0.00444, 3.031202, 13.679251], [0.021698, 3.019548, 21.536444], [1.392489, 1.784811, 23.477187], [1.399585, 1.763439, 31.519746], [1.391954, 1.796648, 39.535995], [4.20045, 1.764736, 23.575354], [4.200085, 1.762126, 31.521431], [4.206799, 1.795559, 39.545128], [4.294637, 1.521448, 0.090771], [1.398566, 4.569841, 23.453975], [1.400915, 4.563939, 31.519746], [1.40752, 4.596237, 39.536549], [4.187724, 4.583601, 23.540603], [4.201415, 4.562626, 31.521431], [4.193244, 4.596536, 39.544606], [4.106717, 4.322463, 0.090706], [0.041526, 0.351976, 25.505005], [0.000996, 0.362653, 33.525513], [0.013392, 0.376207, 41.545087], [2.787814, 3.168805, 25.509941], [2.799504, 3.163154, 33.525513], [2.787894, 3.176498, 41.545811], [1.43771, 1.746585, 27.518825], [1.399585, 1.763439, 35.53128], [1.396495, 1.788204, 43.570481], [4.236995, 1.759609, 27.500195], [4.200085, 1.762127, 35.529595], [4.206186, 1.785794, 43.525103], [1.436599, 4.562718, 27.525467], [1.400915, 4.563939, 35.53128], [1.405654, 4.588815, 43.570539], [4.240422, 4.546747, 27.504779], [4.201415, 4.562626, 35.529595], [4.196971, 4.585952, 43.524924], [5.515517, 0.455349, 21.513975], [5.606175, 0.360376, 29.51551], [5.600004, 0.362411, 37.535362], [5.537658, 0.374647, 45.552466], [2.815861, 3.158552, 29.518024], [2.801496, 3.162911, 37.535362], [2.864281, 3.175244, 45.553264], [-0.009376, 0.239072, 23.507969], [0.0, 0.362532, 31.520589], [0.001538, 0.267541, 39.542254], [2.808789, 3.038382, 23.50053], [2.8005, 3.163032, 31.520589], [2.800268, 3.068118, 39.540733], [2.792118, 2.693053, -0.003119], [-0.086939, 0.346185, 27.513781], [0.0, 0.362532, 35.530438], [-0.004791, 0.256019, 43.550546], [2.71023, 3.148077, 27.509154], [2.8005, 3.163032, 35.530438], [2.803885, 3.056509, 43.548147], [2.780917, 0.325904, 25.515026], [2.80046, 0.362516, 33.525513], [2.799517, 0.317466, 41.543508], [-0.014628, 3.124338, 25.507768], [4e-05, 3.163015, 33.525513], [0.001106, 3.118011, 41.543556], [2.79271, 0.260496, 21.547337], [2.783675, 0.35664, 29.523863], [2.80054, 0.362549, 37.535362], [2.799559, 0.305614, 45.542776], [5.583579, 3.15661, 29.522805], [5.60096, 3.16305, 37.535362], [5.603032, 3.105882, 45.54258]]}}, "run_times": ["r²SCAN relaxation of a strained layer in the DFT code, 4 runs (20 atoms): 15 to 30 s each on 16 vCPUs (AMD EPYC).", "r²SCAN bands and permittivity of a strained layer in the DFT code, 2 runs (20 atoms): 78 to 80 s each on 16 vCPUs (AMD EPYC, Intel Xeon).", "r²SCAN, HSE06, dielectric-dependent hybrid and spin–orbit levels of a strained layer in the DFT code, 2 runs (20 atoms): 156 to 158 s each on 16 vCPUs (AMD EPYC, Intel Xeon).", "r²SCAN relaxation of the superlattice (120 atoms): 513 s on 16 vCPUs (Intel Xeon)."]}